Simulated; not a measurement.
{"formula": "LaZnFeTiO6", "space_group": "Pc", "property": "magnetocrystalline anisotropy and orbital moments", "method": {"name": "r²SCAN with spin–orbit coupling, in the projected form, by second variation, without the spins' canting", "program": "dft", "known_error": "On insulators with first-row d³ or high-spin d⁵ ions in our tests, it missed the measured anisotropy by up to 0.35 meV per magnetic atom. On eight of those in the DFT code, second variation missed by up to 0.13 meV, which was half of that crystal's measured value, and gave the wrong sign for one with a tiny anisotropy. r²SCAN has no unique form for spins that can tilt. On 60 random magnets with small cells, in the DFT code but with older PAW data and coarser k-meshes, the spin–orbit part in its multicollinear form, which we trust less, differed from the projected form's by a median of 21%, and had the other sign for 6."}, "notes": ["These values belong to the calculated collinear order, which may well not be the real one, and another order would have others.", "In the calculated order, spins are opposed in all of the Fe–Fe pairs at 5.12 Å and in none at 5.35 Å. The real crystal's pattern can be another.", "The anisotropy is for 0 K, and includes the dipolar energy. We haven't tested the orbital moments against measurements.", "An element's sites are numbered as they come in the structure.", "The remaining notes are on the crystal's structure and ground state.", "In our tests on oxides, the gap in r²SCAN with a U missed measured ones by 0.5 eV on average, and was about as often too wide as too narrow.", "r²SCAN+U can choose the wrong magnetic order, or give one to a crystal that really has none."], "caution": "Some of these results are doubtful; see the notes after them.", "structure": {"cell": {"a": 5.349, "b": 6.135, "c": 9.103, "beta": 125.83}, "sites": [["La", "2a", 0, 0.1555, 0], ["Zn", "2a", 0.4987, 0.1451, 0.5007], ["Fe", "2a", 0.2414, 0.3099, 0.7408], ["Ti", "2a", 0.7511, 0.3116, 0.257], ["O", "2a", 0.062, 0.103, 0.3028], ["O", "2a", 0.3726, 0.4262, 0.2063], ["O", "2a", 0.4665, 0.0941, 0.7006], ["O", "2a", 0.533, 0.2306, 0.0038], ["O", "2a", 0.8448, 0.2255, 0.498], ["O", "2a", 0.95, 0.4395, 0.7909]], "relaxed_in": "r²SCAN+U (U = 2.5 eV on Fe and 1.4 eV on Ti)", "starting_structure": "a calculated one from the Alexandria database"}, "values": {"anisotropy_constant_MJ_per_m3": 0.06, "anisotropy_energy_meV_per_magnetic_atom": 0.045, "easy_axis": "[1 0 0.13]", "hard_axis": "b", "direction_is_clear_of_the_known_error": false, "orbital_moments_μB": {"spins along [1 0 0.13]": {"Fe": 0.016}, "spins along [0.71 0 1]": {"Fe": 0.016}}}, "ground_state": {"method": "r²SCAN+U", "program": "dft", "energy_above_hull_meV_per_atom": 89, "magnetic_order": "antiferromagnetic"}, "notes_on_the_results": {"notes": ["Spin–orbit coupling is added to the collinear state by second variation. In r²SCAN the spin moments within atomic spheres are Fe ±3.72, O2 ±0.19, O3 ±0.15, O4 ±0.10, O5 ±0.09, O6 ±0.07 μB. This calculation leaves out the U, so its moments and gap differ from the ground state's. Without spin–orbit coupling, and on a rough k-mesh, the gap is about 2.0 eV.", "The easiest direction comes out as [1 0 0.13]. Spins along [0.71 0 1] cost 0.045 meV per magnetic atom more, and along b, the hardest, 0.095. The barrier between the first two is K = 0.060 MJ/m³, to within about 0.006 from the k-points and their smearing. K is less than semilocal functionals usually miss by in an insulator, so which direction is easier isn't settled.", "In meV per magnetic atom, the energy along [0.71 0 1] less that along [1 0 0.13] is made of +0.0109 from spin–orbit coupling in second variation and +0.0346 from the dipolar fields between the atoms (without a sample's shape). Half the change in each element's spin–orbit energy is La +0.0020, Zn −0.0018, Fe +0.0111, Ti +0.0043, O −0.0044. That splits what two elements cause together equally between them, and would add up to the first part if second order were exact.", "Orbital moments are means over a site's atoms, projected on orthogonalised (Löwdin) atomic orbitals, in second variation, and positive where parallel to the atom's spin.", "The dipolar part is summed over the spin density of the run without spin–orbit coupling. It leaves out each atom's field on itself, taking an atom to be all the points that lie nearest to it. With touching spheres as the atoms, it would be +0.0334 meV per magnetic atom, in place of +0.0346.", "In its projected form, r²SCAN sees the spin density only along the direction that is being tested, so a tilt of the spins away from that direction has no exchange field. Symmetry lets the spins cant when they lie along some of these directions. The projected form leaves out the energy of that canting, which can exceed the whole anisotropy, and reverse its sign. Second variation in the multicollinear form, which includes canting but can also give an ion a false anisotropy, above all one of spin ½, would make the whole energy along [0.71 0 1] less that along [1 0 0.13] +0.061 meV per magnetic atom, in place of +0.045.", "The finest k-mesh has 288 points, with a smearing of 0.05 eV. The directions are compared by their free energies at that smearing. The PAW data and the cutoff, of 594 eV, are the defaults of the DFT code."]}, "run_times": {"this_property": ["r²SCAN single point (20 atoms, 36 k-points, spin-polarised): 58 s on 4 vCPUs (Intel Xeon).", "NumPy and SciPy, dipolar sum over the spin density: 23 s on 4 vCPUs (Intel Xeon).", "r²SCAN single point with force-theorem magnetic anisotropy, continued from the converged state, 2 runs (20 atoms, 36 k-points, 288-point k-mesh for the non-self-consistent bands, spin-polarised): 9.9 to 11 min each on 4 vCPUs (Intel Xeon).", "Together these used 88 vCPU-minutes."]}}